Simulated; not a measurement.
{"formula": "Ti4Ir3", "space_group": "P-1", "property": "electric field gradients and quadrupole couplings", "method": {"name": "r²SCAN", "program": "dft", "known_error": "These runs use's own PAW data, which differ from the ground state's."}, "notes": ["The gradients are for atoms at rest. Vzz is the tensor's principal value of largest size. A coupling is the size of eQVzz/h, for the isotope's tabulated quadrupole moment Q (Stone, IAEA, INDC(NDS)-0833, 2021). A site's number counts its element's sites in the structure's order.", "Spin–orbit coupling is left out, which can move the gradients at and beside Ir. In our tests it moved some heavy elements' by next to nothing, and Bi's in Bi₂Se₃ by over half."], "caution": "Some of these results are doubtful; see the notes after them.", "values": {"sites": {"Ti1": {"Vzz_1e21_V_per_m2": 2.12, "asymmetry": 0.13, "isotope": "49Ti", "quadrupole_coupling_size_MHz": 12.7, "highest_NQR_line_MHz": 2.71}, "Ti2": {"Vzz_1e21_V_per_m2": 2.64, "asymmetry": 0.46, "isotope": "49Ti", "quadrupole_coupling_size_MHz": 15.8, "highest_NQR_line_MHz": 3.3}, "Ti3": {"Vzz_1e21_V_per_m2": -0.54, "asymmetry": 0.82, "isotope": "49Ti", "quadrupole_coupling_size_MHz": 3.25, "highest_NQR_line_MHz": 0.645}, "Ti4": {"Vzz_1e21_V_per_m2": -0.79, "asymmetry": 0.93, "isotope": "49Ti", "quadrupole_coupling_size_MHz": 4.7, "highest_NQR_line_MHz": 0.912}, "Ti5": {"Vzz_1e21_V_per_m2": 0.5, "asymmetry": 0.9, "isotope": "49Ti", "quadrupole_coupling_size_MHz": 3.01, "highest_NQR_line_MHz": 0.59}, "Ir1": {"Vzz_1e21_V_per_m2": -10.6, "asymmetry": 0.53, "Vzz_axis": "at 57° to its shortest bond (to Ti)", "isotope": "191Ir", "quadrupole_coupling_size_MHz": 210, "highest_NQR_line_MHz": 110}, "Ir2": {"Vzz_1e21_V_per_m2": 8.95, "asymmetry": 0.69, "Vzz_axis": "at 55° to its shortest bond (to Ti)", "isotope": "191Ir", "quadrupole_coupling_size_MHz": 177, "highest_NQR_line_MHz": 94.9}, "Ir3": {"Vzz_1e21_V_per_m2": 3.32, "asymmetry": 0.69, "Vzz_axis": "at 33° to its shortest bond (to Ti)", "isotope": "191Ir", "quadrupole_coupling_size_MHz": 65.4, "highest_NQR_line_MHz": 35.2}}}, "structure": {"cell": {"a": 5.37, "b": 6.81, "c": 6.872, "alpha": 113.33, "beta": 102.47, "gamma": 104.39}, "sites": [["Ti", "1a", 0, 0, 0], ["Ti", "1d", 0.5, 0, 0], ["Ti", "2i", 0.0699, 0.28, 0.432], ["Ti", "2i", 0.198, 0.8639, 0.2944], ["Ti", "2i", 0.3509, 0.4311, 0.1447], ["Ir", "2i", 0.1397, 0.5681, 0.8537], ["Ir", "2i", 0.3189, 0.1562, 0.7311], ["Ir", "2i", 0.433, 0.7153, 0.577]], "relaxed_in": "r²SCAN", "starting_structure": "a calculated one from the Alexandria database"}, "ground_state": {"method": "r²SCAN", "program": "dft", "energy_above_hull_meV_per_atom": 22, "magnetic_order": "none"}, "notes_on_the_results": {"notes": ["By Löwdin's projections in the DFT code, Ir1's d orbitals hold 7.99 electrons, and dxy + dx²−y² − (dxz + dyz)/2 − dz² is −0.01, with z along the axis of Vzz; Ir2's d orbitals hold 8.00 electrons, and dxy + dx²−y² − (dxz + dyz)/2 − dz² is +0.08, with z along the axis of Vzz; Ir3's d orbitals hold 7.99 electrons, and dxy + dx²−y² − (dxz + dyz)/2 − dz² is +0.01, with z along the axis of Vzz. These counts move charge from anions to cations, so they compare only between sites with like neighbours, and to about 0.03 electron. A positive imbalance makes Vzz more positive, but uneven p orbitals, which aren't counted, often outweigh it.", "The gradient at Ir1, Ir2 and Ir3 is less sure than the known error says.", "At Ti1, Ti2, Ti3, Ti4 and Ti5, a coarser mesh of k-points may change the gradient by up to a quarter, or by 0.04 × 10²¹ V/m² where it is small.", "Where the asymmetry is near 1, Vzz's sign and axis say little."]}, "run_times": {"this_property": ["r²SCAN single point with electric field gradients (14 atoms, 960 k-points): 2.0 min on 16 vCPUs (Intel Xeon).", "r²SCAN single point with electric field gradients on a coarser k-mesh as a check (14 atoms, 441 k-points): 69 s on 16 vCPUs (Intel Xeon).", "r²SCAN single point (14 atoms, 441 k-points): 39 s on 16 vCPUs (AMD EPYC).", "Together these used 62 vCPU-minutes."]}}